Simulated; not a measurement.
{"formula": "SrPbMo2O8", "space_group": "I-4m2", "property": "refractive index and optical absorption", "method": {"name": "r²SCAN by independent particles, moved to HSE06's gap, without excitons, local fields, phonons or spin–orbit coupling", "program": "dft", "known_error": "In our tests on 54 crystals with direct gaps over 1.2 eV, it missed the refractive index measured below the gap by 3% on average, while Abbe numbers were about a quarter too high, and absorption near the edge was often only half the measured."}, "notes": ["The onsets share the error of HSE06's gap. In our tests on 35 oxides of early transition metals to which it gave over 4 eV, HSE06's gap was always wider than the measured one, mostly an edge of absorption, by 1.0 eV on average.", "Coordinates of k are in the reciprocal axes of the conventional cell.", "The remaining notes are on the crystal's structure and ground state.", "In a wide-gap oxide of Ti, V, Nb, Ta, Mo or W, the gap in r²SCAN is typically 0 to 15% below the measured edge of absorption, by our tests."], "caution": "Some of these results are doubtful; see the notes after them.", "structure": {"cell": {"a": 7.701, "c": 6.863}, "sites": [["Sr", "2a", 0, 0, 0], ["Pb", "2c", 0, 0.5, 0.25], ["Mo", "2b", 0, 0, 0.5], ["Mo", "2d", 0, 0.5, 0.75], ["O", "8i", 0.18, 0, 0.6599], ["O", "8i", 0.3184, 0, 0.0921]], "relaxed_in": "r²SCAN", "starting_structure": "a calculated one from the Alexandria database"}, "values": {"refractive_index_at_long_wavelengths": 1.99, "electronic_permittivity": 3.98, "refractive_index_at_589_nm": 2.05, "refractive_index_at_589_nm_by_polarisation": {"across c": 2.0, "along c": 2.14}, "birefringence_at_long_wavelengths": 0.128, "birefringence_at_589_nm": 0.142, "abbe_number": 26, "onset_of_direct_absorption_at_1_per_μm_eV": 4.99, "onset_above_band_gap_eV": 0.14, "onset_of_direct_absorption_at_10_per_μm_eV": 5.0, "direct_absorption_at_589_nm_per_μm": 0, "efficiency_of_an_ideal_solar_cell_0.5_μm_thick_by_direct_absorption_percent": 0.0}, "ground_state": {"method": "r²SCAN", "program": "dft", "energy_above_hull_meV_per_atom": 41, "magnetic_order": "none"}, "notes_on_the_results": {"notes": ["Every transition is moved up by 0.82 eV, which makes the least direct gap 4.99 eV, as in HSE06. The band gap in HSE06 is 4.85 eV, and without phonons nothing is absorbed between the two.", "The transition across r²SCAN's least direct gap, at a point near k = (0.01, 0.01, 0.64), is allowed: its Kane energy 2|p|²/m is 1.37 eV, as a mean over polarisations (0.00 across c and 4.1 along c).", "Up to 12 eV, the mean ε₂, smoothed by 0.1 eV, has peaks of 6.4 at 6.1 eV, 5.8 at 8.5 eV and 3.9 at 10.7 eV.", "Spin–orbit coupling, which is left out, narrows the least direct gap by 0.20 eV, and may move the onsets by as much."]}, "run_times": {"this_property": ["HSE06 single point with band energies (12 atoms, 3×3×3 k-mesh, bands at 5 k-points): 31 s on 16 vCPUs (Intel Xeon).", "r²SCAN single point with independent-particle optics (12 atoms, 5×5×5 k-mesh, 107 bands, k·p interpolation between the k-points): 31 s on 4 vCPUs (AMD EPYC).", "r²SCAN single point with independent-particle optics (12 atoms, 5×5×5 k-mesh, 1 k-point for the optics, 38 empty bands): 25 s on 4 vCPUs (Intel Xeon).", "Together these used 12 vCPU-minutes."]}}